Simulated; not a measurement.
{"formula": "Sr3FeScO6", "space_group": "R-3c", "property": "electronic permittivity and Born charges", "method": {"name": "HSE06 perturbation theory, with the ions held, on the structure from r²SCAN+U (U = 2.5 eV on Fe), in its magnetic order and averaged over that order's domains", "program": "dft", "known_error": "In our tests of HSE06 on 15 magnetic insulators, beside four in which it gave no value or didn't finish, the electronic permittivity was typically 6% from the measured one, and no crystal's mean error was much over 10%, except in two compounds of Eu, whose values were 20 and 51% too high."}, "notes": ["The indices and the reflectance, at normal incidence, hold well below the gap and above the vibrations, and the polarisability is by Clausius and Mossotti's relation. A single permittivity is a mean over directions, and the single index and the reflectance follow from the mean electronic permittivity. The principal indices are listed lowest first, and the birefringence is their spread.", "Tensors have x along a and y in the plane of a and b, and a Born tensor is that of the atom at its site's listed position, with a row for each direction of the field.", "The structure's stability wasn't tested in HSE06.", "The remaining notes are on the crystal's structure and ground state.", "In our tests on oxides, the gap in r²SCAN with a U missed measured ones by 0.5 eV on average, and was about as often too wide as too narrow.", "r²SCAN+U can choose the wrong magnetic order, or give one to a crystal that really has none."], "structure": {"cell": {"a": 9.741, "c": 10.996}, "sites": [["Sr", "18e", 0.3661, 0, 0.25], ["Fe", "6b", 0, 0, 0], ["Sc", "6a", 0, 0, 0.25], ["O", "36f", 0.02, 0.1714, 0.3828]], "relaxed_in": "r²SCAN+U (U = 2.5 eV on Fe)", "starting_structure": "a guess, made by putting other elements into another crystal's structure, and relaxing or resizing it with learned potentials"}, "values": {"electronic_permittivity": 3.9, "refractive_index": 1.98, "principal_refractive_indices": [1.929, 1.929, 2.064], "birefringence": 0.135, "reflectance_below_the_gap": 0.107, "electronic_polarisability_Å3_per_formula_unit": 17.7, "electronic_permittivity_tensor": [[3.72, 0, 0], [0, 3.72, 0], [0, 0, 4.26]], "born_charges_e": [{"site": "Sr", "mean": 2.54, "tensor": [[2.66, 0, 0], [0, 2.69, 0.25], [0, 0.15, 2.27]]}, {"site": "Fe", "mean": 3.38, "tensor": [[2.95, 0.06, 0], [-0.06, 2.95, 0], [0, 0, 4.22]]}, {"site": "Sc", "mean": 3.35, "tensor": [[2.44, 0, 0], [0, 2.44, 0], [0, 0, 5.18]]}, {"site": "O", "mean": -2.39, "tensor": [[-1.96, 0.41, -0.08], [0.31, -2.51, 0.15], [-0.07, 0.12, -2.71]]}]}, "ground_state": {"method": "r²SCAN+U", "program": "dft", "energy_above_hull_meV_per_atom": 11, "magnetic_order": "antiferromagnetic"}, "run_times": {"this_property": ["HSE06 single point (44 atoms, 2×2×2 k-mesh, spin-polarised): 59 s on 16 vCPUs (AMD EPYC).", "HSE06 DFPT permittivity and Born charges with their ground state (44 atoms, 2×2×2 k-mesh, further k-points of its own for the field's response, spin-polarised): 7.1 min on 32 vCPUs (AMD EPYC).", "Together these used 4.0 vCPU-hours."]}}